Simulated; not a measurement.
{"formula": "Ni13Al4Sb2Si2O28", "space_group": "C2/m", "property": "effective masses", "method": {"name": "r²SCAN+U without spin–orbit coupling or phonons, as the bare bands' conductivity masses, averaged over each edge's carriers at 300 K", "program": "The DFT code and BoltzTraP2 26.3.1"}, "notes": ["A carrier's mass is the harmonic mean over directions.", "The distance to the next band is the least at one k-point, among the states within 0.1 eV of the edge.", "A density-of-states mass is that of one band with both spins which would hold as many carriers.", "The moments are held in their order, which a real crystal may have lost at 300 K. Another order, even of nearly the same energy, can halve or double a heavy mass.", "Values are capped at 50 mₑ. A heavier mass is only rough, and the interpolation's noise can make it far too light.", "These masses can depend strongly on the U, and with the same U two codes differed by a quarter in one of our tests. Real carriers in such a crystal may hop as small polarons, which are left out.", "Coordinates of k are in the reciprocal axes of the conventional cell.", "The remaining notes are on the crystal's structure and ground state.", "In our tests on oxides of divalent Mn or Ni, the gap in r²SCAN with a U was mostly too narrow, by up to 1.8 eV.", "r²SCAN+U can choose the wrong magnetic order, or give one to a crystal that really has none."], "caution": "Some of these results are doubtful; see the notes after them.", "structure": {"cell": {"a": 5.371, "b": 22.493, "c": 8.696, "beta": 100.6}, "sites": [["Ni", "2a", 0, 0, 0], ["Ni", "4g", 0, 0.2872, 0], ["Ni", "4g", 0, 0.4279, 0], ["Ni", "8j", 0.2168, 0.1439, 0.6405], ["Ni", "8j", 0.222, 0.4305, 0.6454], ["Al", "8j", 0.2229, 0.2852, 0.6728], ["Sb", "4g", 0, 0.1402, 0], ["Si", "4i", 0.2349, 0, 0.6892], ["O", "4i", 0.068, 0, 0.3545], ["O", "4i", 0.3108, 0, 0.8795], ["O", "8j", 0.1066, 0.2773, 0.3652], ["O", "8j", 0.1555, 0.4401, 0.3848], ["O", "8j", 0.1675, 0.1492, 0.3996], ["O", "8j", 0.196, 0.2096, 0.1172], ["O", "8j", 0.1989, 0.0749, 0.1194], ["O", "8j", 0.2204, 0.3565, 0.1223]], "relaxed_in": "r²SCAN+U (U = 2.4 eV on Ni)", "starting_structure": "a calculated one from the Materials Project"}, "values": {"electron_mass_mₑ": 3.1, "electron_masses_by_direction_mₑ": {"at 2° from a": 1.7, "at 2° from the normal to the ab plane": 4.6, "along b": 6.8}, "electron_density_of_states_mass_mₑ": 1.3, "effective_density_of_conduction_states_at_300_K_per_cm3": 3.7e+19, "conduction_bottom_at": "Γ", "distance_to_the_next_conduction_band_of_its_spin_eV": 0.08, "distance_to_the_conduction_bottom_of_the_other_spin_eV": 0.15, "hole_mass_mₑ": 10, "hole_masses_by_direction_mₑ": {"along a": 3.4, "normal to the ab plane": "over 50", "along b": "over 50"}, "hole_density_of_states_mass_mₑ": 6.1, "effective_density_of_valence_states_at_300_K_per_cm3": 3.8e+20, "valence_top_at": "zone-boundary point k = (0.5, 0.5, 0)", "distance_to_the_next_valence_band_of_its_spin_eV": 0.15, "distance_to_the_valence_top_of_the_other_spin_eV": 0.13}, "ground_state": {"method": "r²SCAN+U", "program": "dft", "energy_above_hull_meV_per_atom": 40, "magnetic_order": "ferrimagnetic", "kind_of_order_is_decided_in_this_method": false}, "notes_on_the_results": {"notes": ["Holes, whose edge lies at the zone-boundary point k = (0.5, 0.5, 0): 3.44 mₑ along a, 170 normal to the ab plane and 390 along b, with a harmonic mean of 10.0. Their density-of-states mass, that of one band with both spins which would hold as many carriers as all their valleys do, is 6.13 mₑ. At the edge's own wavevector, the next band of its spin lies 0.30 eV lower. Among the states within 0.1 eV of the edge, that vertical distance falls to about 0.15 eV. The other spin's edge lies about 0.13 eV lower.", "The remaining notes are on the crystal's structure and ground state.", "The magnetic order is undecided, since the lowest states are too close to rank with confidence."], "on_the_method": {"known_error": "We have no test on magnets or on bands as narrow as its electrons' and holes', whose masses depend strongly on the functional and the U, and whose real carriers often hop as small polarons."}}, "run_times": {"this_property": ["r²SCAN+U single point with band energies, 9 runs (49 atoms, 80 k-points, spin-polarised): from 43 s (bands at 1 k-point) to 3.1 min (bands at 160 k-points) on 16 vCPUs (AMD EPYC), summing to 18 min.", "BoltzTraP2, band interpolation and Boltzmann transport (49 atoms, 18 bands, 232 irreducible k-points): 8 s on 4 vCPUs (AMD EPYC).", "Together these used 4.8 vCPU-hours."]}}